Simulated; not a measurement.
{"formula": "BaBi2O6", "space_group": "P-31m", "property": "Raman spectrum", "method": {"name": "harmonic modes at Γ, from force constants, Born charges and Raman tensors by perturbation theory in r²SCAN, with Placzek's formula for a powder's areas at 532 nm and 300 K, off resonance", "program": "The DFT code, with our own scripts for the modes, their symmetries and their areas", "known_error": "In our tests on 40 insulators, half of 110 measured Raman lines were met within 1.4%, and nine in ten within 7%; the line of largest area was the one that is measured strongest in 8 of 10 crystals (whose spectra we took from memory), and no efficiency was set against a measured one."}, "notes": ["Strongest means of largest area. Widths aren't calculated, and a narrow line may stand taller.", "Only a few kinds of bond are examined in naming a mode's motion, so it may also stretch others.", "The vibrations are calculated without spin–orbit coupling, which can shift them with such heavy atoms.", "The remaining notes are on the crystal's structure and ground state.", "The gap in r²SCAN is typically 20 to 30% too narrow, by our tests."], "caution": "Some of these results are doubtful; see the notes after them.", "values": {"lines_allowed_by_symmetry": 6, "strongest_line_cm-1": 574, "strongest_line_percent_of_area": 76, "strongest_line_efficiency_1e-9_per_cm_per_sr": 830, "total_efficiency_1e-9_per_cm_per_sr": 1100, "lines": [{"frequency_cm-1": 159, "symmetry": "Eg", "area_percent_of_strongest": 9, "kinetic_energy_and_motion": "O 92%"}, {"frequency_cm-1": 214, "symmetry": "Eg", "area_percent_of_strongest": 9, "kinetic_energy_and_motion": "Bi 89%"}, {"frequency_cm-1": 237, "symmetry": "A1g", "area_percent_of_strongest": "<1", "kinetic_energy_and_motion": "O 100%"}, {"frequency_cm-1": 415, "symmetry": "Eg", "area_percent_of_strongest": 5, "kinetic_energy_and_motion": "O 100%; stretches Bi–O"}, {"frequency_cm-1": 562, "symmetry": "Eg", "area_percent_of_strongest": 9, "kinetic_energy_and_motion": "O 98%; stretches Bi–O"}, {"frequency_cm-1": 574, "symmetry": "A1g", "area_percent_of_strongest": 100, "kinetic_energy_and_motion": "O 100%; stretches Bi–O"}], "optical_modes_by_where_symmetry_allows_them": {"Raman": "2A1g + 4Eg", "infrared": "3A2u + 4Eu", "neither Raman nor infrared": "A1u + 2A2g"}, "mean_electronic_permittivity": 3.97}, "structure": {"cell": {"a": 5.606, "c": 5.779}, "sites": [["Ba", "1a", 0, 0, 0], ["Bi", "2d", "1/3", "2/3", 0.5], ["O", "6k", 0.3805, 0, 0.295]], "relaxed_in": "r²SCAN", "starting_structure": "a calculated one, made by putting other elements into a structure from the Materials Project or the Crystallography Open Database and relaxing it with the learned potential PET-OMat"}, "ground_state": {"method": "r²SCAN", "program": "dft", "energy_above_hull_meV_per_atom": 0, "magnetic_order": "none"}, "notes_on_the_results": {"notes": ["In the vibration at 574 cm⁻¹, with the largest move of an atom taken as 0.1 Å, the first-order changes of length include +0.06 Å for Bi–O (2.11 Å long) and −0.09 Å for Ba–O (2.73 Å long).", "With a least direct gap of only 2.00 eV in r²SCAN, the Raman strengths are rough, and in our test a gap of 1.2 eV gave ZnO the wrong strongest line. They grow fast as a gap narrows, so any error in the gap shows in them, and a laser of 2.33 eV that is near the real gap, or above it, gives other strengths, by resonance.", "A separate calculation of its harmonic spectrum, by frozen waves, found no imaginary mode at its own wavevectors.", "The remaining notes are on the crystal's structure and ground state.", "Learned potentials relaxed some other structures of this formula and put them higher, and DFT didn't calculate them, so one may still be lower."]}, "run_times": {"this_property": ["r²SCAN DFPT Γ-point phonons, permittivity and Born charges with their ground state (9 atoms, 5×5×5 k-mesh, further k-points of its own for the field's response): 27 s on 16 vCPUs (AMD EPYC).", "r²SCAN DFPT Raman tensors and χ⁽²⁾ with their ground state (9 atoms, 4×4×4 k-mesh, 6×6×6 k-mesh for the density and further k-points of its own for the field's response): 35 s on 16 vCPUs (AMD EPYC).", "Together these used 17 vCPU-minutes."]}}